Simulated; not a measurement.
{"formula": "KNpCl5", "space_group": "C2/c", "property": "refractive index and optical absorption", "method": {"name": "r²SCAN+rVV10 by independent particles, moved to HSE06's gap, without excitons, local fields, phonons or spin–orbit coupling", "program": "dft", "known_error": "We have no test on magnets, and in our tests on 54 other crystals with direct gaps over 1.2 eV, it missed the refractive index measured below the gap by 3% on average."}, "notes": ["Spin–orbit coupling, which is left out, splits a partly filled f shell, and may change the gap and this spectrum markedly.", "The onsets share the error of HSE06's gap. We have no test on such magnets, and in our tests on four magnetic dioxides of actinides HSE06 missed the measured gap by 0.3 eV on average.", "Coordinates of k are in the reciprocal axes of the conventional cell.", "The remaining notes are on the crystal's structure and ground state.", "A partly filled 5f shell has several states in r²SCAN, and a calculation can end in one that is up to 0.1 eV per atom above the lowest, with another gap and another ranking of the magnetic orders.", "The ground state's moments on neptunium are the spins alone, without the orbital moments that spin–orbit coupling brings. The real moments on neptunium, and their order, may be quite different, or they may vanish.", "r²SCAN puts the filled 5f levels of neptunium too high and the empty ones too low, so the real gap may be much wider than r²SCAN's, as it was by 1.5 to 2 eV in our tests of three dioxides.", "r²SCAN+rVV10 can choose the wrong magnetic order, or give one to a crystal that really has none."], "caution": "Some of these results are doubtful; see the notes after them.", "structure": {"cell": {"a": 11.565, "b": 7.648, "c": 10.732, "beta": 113.95}, "sites": [["K", "4e", 0, 0.4853, 0.25], ["Np", "4a", 0, 0, 0], ["Cl", "4e", 0, 0.0612, 0.25], ["Cl", "8f", 0.1026, 0.3038, 1.0211], ["Cl", "8f", 0.214, 0.1459, 0.6241]], "relaxed_in": "r²SCAN+rVV10", "starting_structure": "a calculated one from the Alexandria database"}, "values": {"refractive_index_at_long_wavelengths": 1.72, "electronic_permittivity": 2.98, "refractive_index_at_589_nm": 1.76, "refractive_index_at_589_nm_by_polarisation": {"at 13° from c": 1.7, "along b": 1.78, "at 37° from a": 1.79}, "birefringence_at_long_wavelengths": 0.081, "birefringence_at_589_nm": 0.091, "abbe_number": 30, "onset_of_direct_absorption_at_1_per_μm_eV": 3.77, "onset_above_band_gap_eV": 0.44, "onset_of_direct_absorption_at_10_per_μm_eV": 4.57, "direct_absorption_at_589_nm_per_μm": 0, "efficiency_of_an_ideal_solar_cell_0.5_μm_thick_by_direct_absorption_percent": 0.5}, "ground_state": {"method": "r²SCAN+rVV10", "program": "dft", "energy_above_hull_meV_per_atom": 45, "magnetic_order": "antiferromagnetic"}, "notes_on_the_results": {"notes": ["Every transition is moved up by 1.74 eV, which makes the least direct gap 3.36 eV, as in HSE06. The band gap in HSE06 is 3.33 eV, and without phonons nothing is absorbed between the two.", "The transition across r²SCAN+rVV10's least direct gap, at the zone-boundary point k = (0, 0, 0.5), is forbidden or nearly so: its Kane energy 2|p|²/m is under 0.01 eV. No transition at that point up to 3.0 eV higher has a mean Kane energy of 1 eV.", "Direct absorption that is under 1 per μm, but can still matter in a thick piece, begins at the least direct gap of 3.36 eV.", "Some polarisation reaches 1 per μm at 3.40 eV, but from 3.86 to 4.38 eV none does, and only at 4.52 eV do they all. The first polarisation lies along a and the last along c, 64° apart. In between, the strongest absorption falls back to 0.00 per μm, at 4.08 eV.", "Up to 10 eV, the mean ε₂, smoothed by 0.1 eV, has 5 peaks, of which the lowest in energy and the most prominent are 1.1 at 4.7 eV, 2.7 at 7.0 eV, 2.1 at 7.7 eV and 2.9 at 8.9 eV.", "The shift exceeds the gap that it corrects, so the strength of the absorption near the edge is uncertain. Where that absorption is strong, the index is uncertain too, even at long wavelengths. In a magnet one shift for all transitions is crude, and those within an ion's own shell, which colour many such crystals, are missing. With Np, spin–orbit coupling could lower the edge by anything from almost nothing to about 1.2 eV, and no value from this spectrum is corrected for that. If p, d or f levels of Np form a band edge, spin–orbit coupling mixes them, which can brighten a weak or forbidden transition, though not one that parity forbids, and can shrink the spread between polarisations. r²SCAN+rVV10 misplaces the f levels of Np, so the transitions from or to them are unreliable.", "A weaker band lies below the main absorption, and the onset at 1 per μm may be either's.", "The remaining notes are on the crystal's structure and ground state.", "The crystal's relaxation moved far from the starting structure."]}, "run_times": {"this_property": ["HSE06 single point with band energies, 2 runs (14 atoms, 18 k-points, spin-polarised): 4.0 min (bands at 6 k-points) and 7.9 min (bands at 8 k-points) on 16 vCPUs.", "PBEsol+U single point, 2 runs (14 atoms, 9 k-points, spin-polarised): 21 s to 1.8 min each on 4 vCPUs (Intel Xeon).", "PBEsol+U search for the lowest filling of the orbitals (14 atoms, 9 k-points, spin-polarised, light settings): 3.6 min on 4 vCPUs (Intel Xeon).", "r²SCAN+rVV10 single point with independent-particle optics, 2 runs (14 atoms, 96 k-points, spin-polarised): 2.4 min (1 k-point for the optics, 51 empty bands) and 17 min (100 empty bands, k·p interpolation between the k-points) on 16 vCPUs (Intel Xeon).", "Together these used 8.7 vCPU-hours."]}}